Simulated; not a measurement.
{"formula": "La2Pt6Sn", "space_group": "C2/m", "property": "Bader charges", "method": {"name": "r²SCAN, with Bader's analysis of the density", "program": "our DFT code", "known_error": "In our tests on over 100 crystals, our DFT code's and VASP's mean charges of an element differed by 0.01 e in the median, and by about 0.3 e at most, in perchlorates, where our DFT code's match a calculation with all the electrons."}, "notes": ["Sites are numbered by element in the order of the structure's list, and are given only where an element's atoms differ by 0.05 e or more.", "A Bader charge is not an oxidation state: in a salt it's usually smaller, and in an alloy it also counts how the atoms share the space.", "Our own script averages the atoms' charges, and gives any maximum of the density on a bond between two like atoms of a non-metal or metalloid to those atoms.", "Electrons between the atoms, as in an electride, count as an atom's unless the density has a maximum there.", "The values leave out spin–orbit coupling."], "values": {"mean_charges_e": {"La": 1.66, "Pt": -0.68, "Sn": 0.77}, "charges_of_unlike_sites_e": {"Pt1": -0.64, "Pt2": -0.7}, "mean_basin_volumes_Å3": {"La": 19.9, "Pt": 20.8, "Sn": 16.4}}, "structure": {"cell": {"a": 9.945, "b": 5.764, "c": 6.483, "beta": 103.48}, "sites": [["La", "4i", 0.3608, 0, 0.1649], ["Pt", "4i", 0.1195, 0, 0.6781], ["Pt", "8j", 0.14, 0.2604, 0.3194], ["Sn", "2a", 0, 0, 0]], "relaxed_in": "r²SCAN", "starting_structure": "a calculated one from the Alexandria database"}, "ground_state": {"method": "r²SCAN", "program": "our DFT code", "energy_above_hull_meV_per_atom": 34, "magnetic_order": "none"}, "run_times": {"this_property": ["Our DFT code, r²SCAN single point with Bader charges (9 atoms, 525 k-points): 17 s on 16 vCPUs (AMD EPYC)."]}}